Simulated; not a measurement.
{"formula": "Sc6Ag5In", "space_group": "Cmmm", "property": "optical response and colour of a metal", "method": {"name": "r²SCAN", "program": "dft", "known_error": "In our tests on 21 metals, its reflectance near 633 nm missed the measured one by 4 percentage points in the median, but by 19 to 28 in copper, TiN and AuAl₂, and in an earlier test by 38 in VN."}, "notes": ["The spectrum is that of independent particles, without local fields or spin–orbit coupling. The free electrons' damping isn't calculated, but taken as 0.1 eV. The transitions between bands are smeared by 0.1 eV, and their lifetimes, which would smooth peaks and dips, are left out.", "A reflectance is a flat surface's at normal incidence, and the colour is that of its mirror reflection in daylight. They and ε are means over polarisations. The film is free-standing and has that mean ε, and the sunlight is AM1.5G. The sphere is far smaller than the wavelength, and a value for a range is a mean over photon energy.", "r²SCAN puts the filled d bands of Ag too high, so any transitions from them begin too low, in a true metal by some tenths of an eV.", "The lowest plasmon is taken as the first energy at which ε₁ rises through zero with an ε₂ under 2, or under 5 if that zero is sharp. The strongest peak of energy loss can lie far higher. Over 8 eV ε₁ often grazes zero, so the plasmon can be many eV wide, and another zero could have counted. Its energy hasn't been tested against measurement."], "structure": {"cell": {"a": 4.841, "b": 14.541, "c": 6.945}, "sites": [["Sc", "4k", 0, 0, 0.2405], ["Sc", "8n", 0, 0.33, 0.246], ["Ag", "2b", 0.5, 0, 0], ["Ag", "4i", 0, 0.1659, 0], ["Ag", "4j", 0, 0.1627, 0.5], ["In", "2c", 0.5, 0, 0.5]], "relaxed_in": "r²SCAN", "starting_structure": "a calculated one from the Alexandria database"}, "values": {"unscreened_plasma_energy_of_free_electrons_eV": 3.71, "least_unscreened_plasma_energy_over_polarisations_eV": 3.58, "polarisation_of_plasmon_and_onset": "none, as they are those of the mean ε", "lowest_plasmon_eV": 11.3, "interband_onset_eV": null, "reflectance_percent": {"450 nm": 40, "550 nm": 38, "633 nm": 43, "650 nm": 44}, "permittivity_at_633_nm": {"ε1": -0.75, "ε2": 9.2}, "interband_ε2": {"0.5 eV": 65, "0.75 eV": 19, "1 eV": 11, "1.25 eV": 11, "1.5 eV": 11, "2 eV": 9.0, "3 eV": 8.0, "5 eV": 7.8}, "plasmonic_quality_−ε1/ε2_at_633_nm": 0.08, "colour_CIELAB": {"L*": 69, "a*": 3, "b*": 0, "C*": 3}, "sunlight_absorbed_by_an_opaque_piece_percent": 45, "daylight_through_a_10_nm_film_percent": 43, "width_of_hyperbolic_range_eV": 0.0, "absorption_of_a_small_sphere_in_water_um2_per_um3": {"400 to 700 nm": 24, "700 to 1350 nm": 11}, "mean_interband_ε2_from_800_to_2500_nm": 18}, "ground_state": {"method": "r²SCAN", "program": "dft", "energy_above_hull_meV_per_atom": 8, "magnetic_order": "none"}, "notes_on_the_results": {"notes": ["The free electrons' plasma energy is 3.71 eV (3.8 along a, 3.7 along b and 3.6 along c). The mean ε₁ first rises through zero at 2.07 eV, but with an ε₂ of 9.0 that is too damped to count as a plasmon. The lowest zero that is sharp, or has little loss, is the plasmon at 11.30 eV.", "Up to 8 eV, the mean ε₂ of the transitions between bands has a local peak of 10 at 6.2 eV. It is already over 1 at 0.3 eV, the lowest energy that is looked at, so no onset is given. A clear window, in which it stays under 1 just above the plasmon, is looked for only where the plasmon lies under 5 eV.", "Between 0.5 and 5 eV, a small sphere of it in water absorbs with its most prominent peak at 3.88 eV, where its cross-section for each volume is 43 μm² per μm³ and ε is 0.89 + 5.8i for the polarisation that absorbs most. The sphere's plasmon needs ε₁ near −3.5 and a small ε₂.", "From 5.78 eV to 6.01 eV, ε₁ is negative for one polarisation and positive for another, and that is the widest of several such stretches. But to count as hyperbolic it has to be larger in size than ε₂ in both, and no such range is 0.05 eV wide. Within that stretch it comes nearest at 5.89 eV, where ε is 0.70 + 7.5i along a, 0.25 + 7.0i along b and −0.70 + 8.0i along c."]}, "run_times": {"this_property": ["r²SCAN single point with independent-particle optics (12 atoms, 270 k-points, 135-point k-mesh for the optics, 190 bands, k·p interpolation between the k-points): 97 s on 4 vCPUs (AMD EPYC)."]}}